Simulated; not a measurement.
{"what": "Modifying a surface, as before an etch: added Cl, on bare GaAs(110)", "coverage": "16 Cl atoms in the cell, which is 11.8 per nm², or 8/3 for each (1×1) cell of the unreconstructed face", "series": "The coverage changes, through 2, 4, 6, 8, 12, 16, 18 and 24 in the cell.", "method": "Plane-wave PAW DFT in our DFT code, with a smooth cutoff centred on 570 eV, a Γ-centred 3×3 mesh, a dipole correction, and Gaussian smearing of 0.02 eV, extrapolated to zero. Slabs and gases were relaxed in r²SCAN+rVV10. RPBE, rev-vdW-DF2 and HSE06 are single points on the r²SCAN+rVV10 structures and lattice, and of those only rev-vdW-DF2 has dispersion. The cell keeps the untreated lattice, so a modified layer can be strained. Energies have no zero-point, thermal or spin–orbit terms, and none is a barrier. Each slab's energy had a search for lower electronic states, spin-polarised ones included (a lighter one in HSE06). Each gas is the lowest of a few shapes, in each functional's own lowest spin, which needn't be the measured ground state.", "starting_surface": "Ga₃₀As₃₀, over 135.3 Å². The slab was cut from the bulk crystal, with 5 atomic layers and a bare, relaxed back. The lowest 2 are held.", "search": "Basin hopping with short anneals, on the learned potentials PET-MAD-XS and PET-MAD-S (1.6), which have no spin, tried 15,648 structures, with the added atoms on the surface, in its bonds and beneath it. From the lowest, 400 more were tried on another learned potential. In at least one round the lowest there didn't count, as part of its layer had come off or stood too high. The lowest structures on like materials, at a neighbouring coverage (after a further search) and with other added elements were also tried here, first on a learned potential. The structure shown was missed by this coverage's own search, and found by a further search from a neighbouring coverage's lowest. The surface's own atoms could move, but none was added or lost. A structure didn't count if a molecule had come off, if two like added atoms had bonded, if one lay among the held atoms, or if it stood over 6 Å above the starting top. DFT calculated 28 of them and relaxed 23, with PET-MAD-S choosing the optimiser's steps. The lowest in this cell needn't be the real surface's form, nor one that it can reach.", "known_errors": "This kind's check against measurements passed for structures, and missed for energies and levels. In r²SCAN+rVV10, 25 bond lengths of adatoms on metals, Si and Ge were off by a mean 1.3% (0.03 Å), and the commonest site was right in all 30 layers, though for I on Ni(100) the lowest structure was a rebuilt one, and not the measured overlayer. It overbound H, O, Cl and I on metals by a mean 12% of the bond to the free atom (0.41 eV in 14 cases, against a mark of 8%), and by 28% in the four with a halogen. On those 14, rev-vdW-DF2 erred by 12% and RPBE by 5%. They take the lowest calculated coverage, which can be below the measured one. In r²SCAN+rVV10, eight changes of a work function, ionisation energy or electron affinity were off by a mean 38% (0.51 eV, against a mark of 25%), and 11 of 12 measured signs were right. The largest error was 87% (2.6 eV), for O on diamond, where the search found a rebuilt layer that the real surface needn't have. No binding energy was checked on a semiconductor. Against nine measured enthalpies of reactions among main-group gases, the bare electronic energies were off by a mean 2% (0.16 eV) in r²SCAN+rVV10, 8% in RPBE, 5% in rev-vdW-DF2 and 2% in HSE06. Against four of tungsten's fluorides, which also lack spin–orbit coupling, r²SCAN+rVV10 overbound by a mean 7% (0.9 eV). Removal energies haven't been checked against measurements, and aren't etch rates. They can jump by several eV between coverages, with how well the hole heals. Of about 1,600 whose remaining atoms another calculation also reached, a fifth were over 10% lower with the rest in its lowest known form. RPBE's removal energies can be far below the others'. In one test each on Si, TiN and HfO₂, relaxing the slabs in RPBE at its own volume raised them by 1, 5 and 19% (up to 0.65 eV), which closed under a fifth of that difference. A second search, twice as hard and from another seed, ended over 0.05 eV a cell above or below the first in 3 of 78 plain overlayers, and in 33 of 76 rebuilt layers. Those 33 differed by a median 3% of the mean reaction energy (0.04 eV), and four by over 10%. On the same structures and one k-point, VASP differed from our DFT code by a mean 0.7% in both 173 reaction energies (0.01 eV) and 100 removal energies (0.03 eV). Lower structures can still have been missed. A rebuilt layer's shift of levels depends on the structure that its search ended in, which all the methods share. In 76 such layers a second search moved it by a mean 22% (0.24 eV) in r²SCAN+rVV10, and by up to 2 eV, with a change of sign. It moved 78 plain overlayers' shifts by a mean 4%, and seven of those by 0.05 to 0.5 eV.", "lowest_structure_in_r²SCAN+rVV10": "Back bonds broken in the cell: 18. Added atoms that lie beneath a neighbour: 2. Atoms other than H, N, O, S and halogens that lie over 1.2 Å from the starting places that they best match: 5 As (up to 3.4 Å) and 5 Ga (up to 4.5 Å; 5 lifted by over 1.5 Å, and at most 4.0). With so many moved, another matching of the atoms could give far fewer broken and new bonds. New bonds among the surface's own atoms: 7 As–As and 4 As–Ga.", "reaction_energies_eV (negative is downhill)": [{"reaction": "1/2 Cl₂(g) → Cl(surface)", "mean_from_the_starting_surface": {"r²SCAN+rVV10": -1.69, "RPBE": -1.28, "rev-vdW-DF2": -1.55, "HSE06": -1.47}, "methods_on_its_sign": "they agree", "mean_from_12_to_16_in_the_cell": {"r²SCAN+rVV10": -1.35, "RPBE": -0.87, "rev-vdW-DF2": -1.26, "HSE06": -1.07}}, {"reaction": "Cl(g) → Cl(surface)", "mean_from_the_starting_surface": {"r²SCAN+rVV10": -3.0, "RPBE": -2.58, "rev-vdW-DF2": -2.97, "HSE06": -2.77}, "methods_on_its_sign": "they agree"}, {"reaction": "HCl(g) → Cl(surface) + 1/2 H₂(g)", "mean_from_the_starting_surface": {"r²SCAN+rVV10": -0.73, "RPBE": -0.38, "rev-vdW-DF2": -0.69, "HSE06": -0.49}, "methods_on_its_sign": "they agree"}], "taking_off_an_atom": {"about": "The energy to take one atom of the surface into the gas, alone or with ligands from within 5 Å. PET-MAD-S ranked up to 12 unlike atoms that have enough within that reach, mostly with only their own and the nearest others, and DFT relaxed what the easiest of those left behind. That had no further search, so each value is an upper bound on its reaction's energy in this cell. A lone atom was taken from a modified site. Bonds and moves are net changes, since a like atom can drop into the hole. Only these products were tried.", "from_this_surface": [{"leaves_as": "GaCl₃(g)", "its_unpaired_electrons_in_r²SCAN+rVV10": 0, "energy_eV": {"r²SCAN+rVV10": 0.99, "RPBE": -0.02, "rev-vdW-DF2": 0.84, "HSE06": 0.42}, "methods_on_the_sign": "too near zero to tell", "bonds_cut": {"As–Ga": 1, "Ga–Cl": 1}, "net_bonds_gained_by_the_rest": {"Ga–Cl": 1}, "its_ligands": "It had 3 of its 3 ligands already.", "atoms_tried": 5, "largest_move_of_the_rest_Å": 1.07}, {"leaves_as": "AsCl₃(g)", "its_unpaired_electrons_in_r²SCAN+rVV10": 0, "energy_eV": {"r²SCAN+rVV10": 2.93, "RPBE": 0.63, "rev-vdW-DF2": 2.53, "HSE06": 1.76}, "methods_on_the_sign": "they agree", "bonds_cut": {"As–As": 2, "Ga–Cl": 2}, "net_bonds_gained_by_the_rest": {"Ga–Cl": 1}, "its_ligands": "It had 1 of its 3 ligands, and took 2 from other atoms.", "atoms_tried": 6, "largest_move_of_the_rest_Å": 1.95, "with_the_rest_in_its_lowest_known_form": {"about": "Another calculation reached a lower structure of the remaining atoms, by taking AsCl₃ off the surface with added Cl (16 in the cell), in another structure of that surface. Getting there from this one may take several hops, which weren't calculated.", "energy_eV": {"r²SCAN+rVV10": 1.73, "RPBE": 0.16, "rev-vdW-DF2": 1.46, "HSE06": 0.97}}}, {"leaves_as": "GaCl(g)", "its_unpaired_electrons_in_r²SCAN+rVV10": 0, "energy_eV": {"r²SCAN+rVV10": 2.31, "RPBE": 1.18, "rev-vdW-DF2": 1.74, "HSE06": 1.84}, "methods_on_the_sign": "they agree", "bonds_cut": {"As–Ga": 1, "Ga–Cl": 2}, "net_bonds_gained_by_the_rest": {"As–Cl": 1}, "its_ligands": "It had 1 of its 1 ligand already.", "atoms_tried": 5, "largest_move_of_the_rest_Å": 2.13}], "from_the_starting_surface": [{"leaves_as": "Ga(g)", "its_unpaired_electrons_in_r²SCAN+rVV10": 1, "energy_eV": {"r²SCAN+rVV10": 5.01, "RPBE": 3.89, "rev-vdW-DF2": 4.36, "HSE06": 4.7}, "methods_on_the_sign": "they agree", "bonds_cut": {"As–Ga": 3}, "net_bonds_gained_by_the_rest": {"As–As": 1}, "atoms_tried": 2, "largest_move_of_the_rest_Å": 1.27}]}, "the_modified_layer": {"about": "All in r²SCAN+rVV10, as means over each group. For the surface's own atoms, two numbers are the values before and after the modification. Bonds are judged by distance. A back bond joins two of the starting surface's atoms, other than H and terminal groups, and counts as broken once it's 25% longer or another atom has gone into it. ICOHP (more negative for a stronger covalent bond, and not a bond energy) and the bond order ICOBI come from our DFT code's own, still provisional projection, and compare only between bonds of the same elements. Bader's charges are left out where their basins are in doubt. Löwdin's depend on the projection, and show only trends.", "added_atoms": [{"atoms": "9 Cl, bonded to 1 Ga", "height_over_those_Å": 0.95, "Bader_charge_e": -0.58, "Löwdin_charge_e": -0.23, "Cl–Ga": {"length_Å": 2.158, "range_Å": [2.11, 2.27], "ICOHP_eV": -6.67, "ICOBI": 0.89}}, {"atoms": "4 Cl, bonded to 2 Ga", "height_over_those_Å": 0.89, "Bader_charge_e": -0.58, "Löwdin_charge_e": -0.12, "Cl–Ga": {"length_Å": 2.345, "range_Å": [2.29, 2.44], "ICOHP_eV": -4.3, "ICOBI": 0.56}}, {"atoms": "1 Cl, bonded to 2 Ga, with at least one of those over 0.6 Å above it", "height_over_those_Å": 0.15, "Bader_charge_e": -0.59, "Löwdin_charge_e": -0.08, "Cl–Ga": {"length_Å": 2.333, "ICOHP_eV": -4.41, "ICOBI": 0.59}}, {"atoms": "1 Cl, bonded to 1 As", "height_over_those_Å": 0.81, "Bader_charge_e": -0.52, "Löwdin_charge_e": -0.18, "Cl–As": {"length_Å": 2.291, "ICOHP_eV": -4.24, "ICOBI": 0.73}}, {"atoms": "1 Cl, bonded to 1 Ga, with at least one of those over 0.6 Å above it", "height_over_those_Å": -1.7, "Bader_charge_e": -0.61, "Löwdin_charge_e": -0.29, "Cl–Ga": {"length_Å": 2.164, "ICOHP_eV": -6.43, "ICOBI": 0.84}}], "lowest_and_highest_added_atom_over_the_starting_top_Å": [-0.59, 5.08], "mean_distance_to_the_nearest_like_added_atom_Å": {"Cl": 3.52}, "the_surface's_atoms": [{"atoms": "1 As, bonded to 1 Cl of the added atoms", "rise_Å": 0.03, "Bader_charge_e": [-0.63, 0.62], "change_of_Löwdin_charge_e": 0.58, "back_bonds_an_atom": {"before": 3.0, "kept": 0.0, "broken": 3.0, "new": {"As": 2.0}}}, {"atoms": "5 Ga, bonded to 1 Cl of the added atoms", "rise_Å": -0.07, "Bader_charge_e": [0.72, 0.93], "change_of_Löwdin_charge_e": 0.11, "back_bonds_an_atom": {"before": 3.8, "kept": 2.8, "broken": 1.0, "new": {"As": 0.2}}, "kept_back_bonds": {"to": "As", "length_Å": [2.454, 2.452], "ICOHP_eV": [-4.97, -5.03], "ICOBI": [0.804, 0.82]}}, {"atoms": "1 lifted Ga, bonded to 2 Cl of the added atoms", "rise_Å": 1.75, "Bader_charge_e": [0.68, 1.16], "change_of_Löwdin_charge_e": 0.13, "back_bonds_an_atom": {"before": 3.0, "kept": 1.0, "broken": 2.0, "new": {"As": 1.0}}, "kept_back_bonds": {"to": "As", "length_Å": [2.417, 2.504], "ICOHP_eV": [-5.55, -4.36], "ICOBI": [0.986, 0.664]}}, {"atoms": "3 lifted Ga, bonded to 3 Cl of the added atoms", "rise_Å": 3.04, "Bader_charge_e": [0.68, 1.37], "change_of_Löwdin_charge_e": 0.28, "back_bonds_an_atom": {"before": 3.0, "kept": 0.3, "broken": 2.7, "new": {"As": 0.7}}, "kept_back_bonds": {"to": "As", "length_Å": [2.417, 2.406], "ICOHP_eV": [-5.55, -5.17], "ICOBI": [0.986, 0.792]}}, {"atoms": "1 lifted Ga, bonded to 4 Cl of the added atoms", "rise_Å": 3.9, "Bader_charge_e": [0.68, 1.65], "change_of_Löwdin_charge_e": 0.44, "back_bonds_an_atom": {"before": 3.0, "kept": 0.0, "broken": 3.0}}], "broken_back_bonds_in_the_cell": 18}, "levels_eV": {"about": "The edges are the highest filled and lowest empty levels on the mesh, from the vacuum over the top face. The whole slab's are often states of its untreated back, so the upper half's take only levels with a third or more of their weight above about the starting slab's middle, and can jump by 1 eV or more as a level crosses that share. They are a thin slab's, which may be surface states, and aren't the bulk's ionisation energy or electron affinity.", "edges": {"r²SCAN+rVV10": {"before": {"whole_slab": [-5.17, -4.08], "upper_half": [-5.17, -4.08]}, "after": {"whole_slab": [-6.61, -5.33], "upper_half": [-6.96, -5.29]}}, "HSE06": {"before": {"whole_slab": [-5.33, -3.91], "upper_half": [-5.33, -3.91]}, "after": {"whole_slab": [-6.86, -5.21], "upper_half": [-7.23, -5.12]}}}, "rise_of_the_vacuum_level_over_the_held_atoms'_potential": {"r²SCAN+rVV10": 1.37, "RPBE": 1.41, "rev-vdW-DF2": 1.37, "HSE06": 1.46}}, "other_structures": {"others_that_r²SCAN+rVV10_relaxed_to_within_0.01_to_0.2_eV_a_cell": 2, "some_with_other_sites_or_bonds (which needn't be the next lowest)": [{"r²SCAN+rVV10_energy_above_this_one_eV_a_cell": 0.44, "added_atoms": "5 Cl bonded to 1 As; 5 Cl bonded to 2 Ga; 4 Cl bonded to 1 Ga; 1 Cl bonded to 1 Ga, with at least one of those over 0.6 Å above it; 1 Cl bonded to 2 Ga, with at least one of those over 0.6 Å above it. Broken bonds of the surface's own: 13. New ones: 5."}, {"r²SCAN+rVV10_energy_above_this_one_eV_a_cell": 0.55, "added_atoms": "5 Cl bonded to 1 Ga; 5 Cl bonded to 2 Ga; 3 Cl bonded to 1 As; 2 Cl bonded to 1 Ga, with at least one of those over 0.6 Å above it; 1 Cl bonded to 2 Ga, with at least one of those over 0.6 Å above it. Broken bonds of the surface's own: 14. New ones: 6."}, {"r²SCAN+rVV10_energy_above_this_one_eV_a_cell": 0.8, "added_atoms": "7 Cl bonded to 1 Ga; 3 Cl bonded to 2 Ga; 3 Cl bonded to 2 Ga, with at least one of those over 0.6 Å above it; 1 Cl bonded to 1 As; 1 Cl bonded to 1 As and 1 Ga; 1 Cl bonded to 1 Ga, with at least one of those over 0.6 Å above it. Broken bonds of the surface's own: 17. New ones: 8."}]}, "structure": {"about": "Relaxed in r²SCAN+rVV10, in Cartesian Å, and without its 36 deepest atoms.", "cell": [[11.98, 0.0, 0.0], [0.0, 11.295, 0.0], [0.0, 0.0, 28.0]], "added": ["Cl 10.06 3.74 15.54", "Cl 2.09 9.56 15.02", "Cl 2.78 1.76 14.73", "Cl 11.46 0.43 13.76", "Cl 7.60 5.74 13.69", "Cl 3.90 6.99 13.28", "Cl 7.85 2.34 13.09", "Cl 0.29 7.38 12.95", "Cl 9.20 9.00 12.85", "Cl 4.53 3.71 12.44", "Cl 10.48 4.40 11.99", "Cl 6.00 9.46 11.30", "Cl 10.26 7.26 10.04", "Cl 2.32 1.81 9.98", "Cl 1.96 7.15 9.94", "Cl 9.65 1.51 9.87"], "others": ["Ga 1.63 0.25 13.81", "Ga 9.15 4.23 13.69", "Ga 2.34 8.39 13.03", "As 2.24 10.40 11.71", "Ga 10.97 8.80 11.66", "Ga 6.45 3.33 11.54", "As 0.03 10.78 10.65", "As 7.62 10.87 10.49", "As 7.40 5.27 10.32", "Ga 3.92 11.27 10.11", "As 5.94 1.35 10.10", "As 5.11 6.13 9.89", "As 11.96 4.45 8.56", "Ga 5.78 8.06 8.35", "As 0.03 9.89 8.30", "As 7.77 9.66 8.30", "As 4.20 4.41 8.26", "As 7.96 4.16 8.20", "As 3.97 9.79 8.19", "Ga 10.11 2.93 8.16", "Ga 9.97 8.55 8.14", "Ga 1.99 3.19 8.13", "Ga 1.96 8.41 8.12", "Ga 6.00 2.74 8.04"]}, "run_times": ["r²SCAN+rVV10 relaxation of the starting surface in our DFT code, with other functionals' single points (60 atoms): 781 s on 16 vCPUs (AMD EPYC).", "r²SCAN+rVV10 relaxations of a gas in our DFT code, with other functionals' single points, 8 runs (1 to 4 atoms): 29 to 657 s each on 8 vCPUs (AMD EPYC).", "relaxations with the treatment undone, on the learned potential PET-MAD-S (1.6): 41 s on 16 vCPUs (AMD EPYC 9755).", "r²SCAN+rVV10 relaxations of the surfaces that products leave behind, in our DFT code, with other functionals' single points, 2 runs (59 to 72 atoms): 2,454 to 9,952 s each on 16 vCPUs (AMD EPYC, AMD EPYC 9755).", "HSE06 single points in our DFT code, from r²SCAN+rVV10's states (60 atoms): 89 s on one H200.", "basin hopping on the learned potentials PET-MAD-XS and PET-MAD-S (1.6), 6 runs (76 atoms): 1,861 to 2,564 s each on 16 vCPUs (AMD EPYC).", "random changes to structures, with no calculation, 2 runs: 4 s each on 4 vCPUs (AMD EPYC, Intel Xeon).", "relaxations with a learned potential, and not DFT, 6 runs (76 atoms): 2 to 40 s each on one shared H100.", "r²SCAN+rVV10 relaxations of a coverage's candidates in our DFT code, with other functionals' single points, 3 runs (76 atoms): 1,403 to 3,924 s each on 16 vCPUs (AMD EPYC, Intel Xeon 6975P-C).", "HSE06 single points in our DFT code, from r²SCAN+rVV10's states (76 atoms): 185 s on one H100."]}